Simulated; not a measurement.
{"series": "AlH(CH3)2Br* + TiBr3* → Ti(CH3)Br3* + AlH(CH3)Br*, on the clean faces of conductors", "what_changes": "the face", "about": "These values are gathered from the members' own records, and the series may have further members that aren't given here. A pair of members is compared in the methods that have both. The methods disagree on it if two put it in opposite orders, each by more than any stated margin, and it's otherwise too close to tell if one is within that margin. Signs are counted likewise. A percentage is null where the mean size is within the margin. Agreement between methods doesn't show that they're right.", "quantities": [{"quantity": "the reaction's energy, in eV", "methods_and_checks": ["Plane-wave PAW DFT. rev-vdW-DF2 made the structures and vibrations, from starts that learned potentials proposed, and r²SCAN+rVV10, optB88-vdW and RPBE are single points on those structures. optB88-vdW is close kin to rev-vdW-DF2, so their agreement shows little, and RPBE has no dispersion, so it binds large fragments too weakly. A star marks what is adsorbed. Each fragment is alone in its cell on a clean face, where a film that grows is crowded and rough. Energies are electronic, with no zero-point energy unless they say so. Against 9 binding energies of H, O and small molecules on Ru, Rh and Ir, derived from measurements, the mean absolute error was 0.33 eV (29% of the mean size) in rev-vdW-DF2, 0.49 (43%) in r²SCAN+rVV10, 0.33 (29%) in optB88-vdW and 0.29 (25%) in RPBE. In rev-vdW-DF2, all of them were too strong. RPBE's error is mostly that of NH₃ and two alkanes, which it binds too weakly or not at all. In rev-vdW-DF2, 7 differences between them of over 0.2 eV (0.61 on average) were 25% off, and 100% had the right sign. So rev-vdW-DF2 missed our pass mark (0.2 eV and 25%, with differences under 50% off and 85% right in sign). Trends between faces are barely tested. No measured case had a halogen, a precursor or a large ligand, or was on Mo or a compound. In all 26 whole reactions that were checked against tabulated enthalpies (of metal halides, carbonyls and RuO₄), all four methods put the way from the gaseous precursor to the film too far uphill, by a mean 1.6 to 1.9 eV a molecule (47% to 57% of the mean size). Their spread doesn't show this error, and how it's shared among the steps is unknown."], "members": [{"member": "Al₃Ti(110)", "note": "TiBr3* has a moment in r²SCAN+rVV10 that differs from rev-vdW-DF2's by over 2 μB, so that energy may include the slab's own magnetism. TiBr3* had the program's warning on its electronic state: unconfirmed state.", "rev-vdW-DF2": -0.33, "r²SCAN+rVV10": -0.22, "optB88-vdW": -0.33, "RPBE": -0.31}, {"member": "γ-TiAl(110)", "note": "AlH(CH3)2Br* is 0.21 eV higher in rev-vdW-DF2 in the lowest pose found with no bond past the usual limit. TiBr3* has a moment, but r²SCAN+rVV10 would make the whole slab a magnet. So that method ran without spin, and its energy includes rev-vdW-DF2's change with spin, of -0.00 eV. TiBr3* has a moment in RPBE that differs from rev-vdW-DF2's by over 2 μB, so that energy may include the slab's own magnetism.", "rev-vdW-DF2": -0.32, "r²SCAN+rVV10": -0.3, "optB88-vdW": -0.38, "RPBE": -0.34}], "agreement": {"margin": 0.05, "all methods but RPBE": {"on_each_member's_sign": {"agree": 2, "disagree": 0}, "on_each_pair's_order": {"agree": 0, "disagree": 0, "too_close_to_tell": 1}}, "all methods": {"on_each_member's_sign": {"agree": 2, "disagree": 0}, "on_each_pair's_order": {"agree": 0, "disagree": 0, "too_close_to_tell": 1}}, "r²SCAN+rVV10 against rev-vdW-DF2": {"on_each_member's_sign": {"agree": 2, "disagree": 0}, "on_each_pair's_order": {"agree": 0, "disagree": 0, "too_close_to_tell": 1}, "mean_difference": 0.065, "mean_absolute_difference_as_percent_of_the_mean_size": 20.0, "mean_absolute_difference_in_changes_between_members_as_percent_of_their_mean_size": null}, "optB88-vdW against rev-vdW-DF2": {"on_each_member's_sign": {"agree": 2, "disagree": 0}, "on_each_pair's_order": {"agree": 0, "disagree": 0, "too_close_to_tell": 1}, "mean_difference": -0.03, "mean_absolute_difference_as_percent_of_the_mean_size": 9.2, "mean_absolute_difference_in_changes_between_members_as_percent_of_their_mean_size": null}, "RPBE against rev-vdW-DF2": {"on_each_member's_sign": {"agree": 2, "disagree": 0}, "on_each_pair's_order": {"agree": 0, "disagree": 0, "too_close_to_tell": 1}, "mean_difference": 0.0, "mean_absolute_difference_as_percent_of_the_mean_size": 6.2, "mean_absolute_difference_in_changes_between_members_as_percent_of_their_mean_size": null}}}, {"quantity": "the barrier, as the rise from the reactants to the highest of them, the top and the products, in eV", "methods_and_checks": ["Plane-wave PAW DFT. rev-vdW-DF2 made the structures and vibrations, from starts that learned potentials proposed, and r²SCAN+rVV10, optB88-vdW and RPBE are single points on those structures. optB88-vdW is close kin to rev-vdW-DF2, so their agreement shows little, and RPBE has no dispersion, so it binds large fragments too weakly. A star marks what is adsorbed. Each fragment is alone in its cell on a clean face, where a film that grows is crowded and rough. Energies are electronic, with no zero-point energy unless they say so. Against 15 barriers of small molecules on Ru, Rh, Ir and NiAl, derived from measurements (three are those of functionals that match molecular beams, one of them RPBE), the mean absolute error was 0.41 eV (46% of the mean size) in rev-vdW-DF2, 0.50 (55%) in r²SCAN+rVV10, 0.35 (39%) in optB88-vdW and 0.16 (18%) in RPBE. On average rev-vdW-DF2 put the 7 from the gas 0.56 eV (77%) too low, the 5 splittings on the surface 0.29 eV (31%) too low and the 3 recombinations 0.28 eV (22%) too high. In rev-vdW-DF2, 29 differences between them of over 0.2 eV (0.87 on average) were 58% off, and 86% had the right sign. So rev-vdW-DF2 missed our pass mark (0.2 eV and 25%, with differences under 50% off and 85% right in sign). RPBE met it. Trends between faces are barely tested. No measured case had a halogen, a precursor or a large ligand, or was on Mo or a silicide. In all 26 whole reactions that were checked against tabulated enthalpies (of metal halides, carbonyls and RuO₄), all four methods put the way from the gaseous precursor to the film too far uphill, by a mean 1.6 to 1.9 eV a molecule (47% to 57% of the mean size). Their spread doesn't show this error, and how it's shared among the steps is unknown."], "members": [{"member": "Al₃Ti(110)", "note": "TiBr3* has a moment in r²SCAN+rVV10 that differs from rev-vdW-DF2's by over 2 μB, so that energy may include the slab's own magnetism. TiBr3* had the program's warning on its electronic state: unconfirmed state. The top has a moment in r²SCAN+rVV10 that differs from rev-vdW-DF2's by over 2 μB, so that energy may include the slab's own magnetism. The top had the program's warning on its electronic state: unconfirmed state.", "rev-vdW-DF2": 0.4, "r²SCAN+rVV10": 0.48, "optB88-vdW": 0.41, "RPBE": 0.61}, {"member": "γ-TiAl(110)", "note": "On the lowest proposed path DFT couldn't converge this step's saddle, so the barrier is only an estimate, which may be too high or too low. AlH(CH3)2Br* is 0.21 eV higher in rev-vdW-DF2 in the lowest pose found with no bond past the usual limit. TiBr3* has a moment, but r²SCAN+rVV10 would make the whole slab a magnet. So that method ran without spin, and its energy includes rev-vdW-DF2's change with spin, of -0.00 eV. TiBr3* has a moment in RPBE that differs from rev-vdW-DF2's by over 2 μB, so that energy may include the slab's own magnetism. The top has a moment, but r²SCAN+rVV10 would make the whole slab a magnet. So that method ran without spin, and its energy includes rev-vdW-DF2's change with spin, of 0.00 eV. The top has a moment in RPBE that differs from rev-vdW-DF2's by over 2 μB, so that energy may include the slab's own magnetism. ", "optB88-vdW": 0.38, "RPBE": 0.74}]}]}